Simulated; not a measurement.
{"formula": "K3Ce3TiSe8", "space_group": "R-3m", "property": "electric field gradients and quadrupole couplings", "method": {"name": "r²SCAN+rVV10", "program": "dft", "known_error": "In our tests on 74 crystals, none a known magnet or with a U, 83 quadrupole couplings lay typically 10% from the measured ones, but small ones can be far off, and in four salts with nearly degenerate d orbitals Fe's Mössbauer splittings were mostly 1.6 to 3 times too large."}, "notes": ["The gradients are for atoms at rest. Vzz is the tensor's principal value of largest size. A coupling is the size of eQVzz/h, for the isotope's tabulated quadrupole moment Q (Stone, IAEA, INDC(NDS)-0833, 2021). A site's number counts its element's sites in the structure's order.", "Spin–orbit coupling is left out, which can move the gradients at and beside Ce. In our tests it moved some heavy elements' by next to nothing, and Bi's in Bi₂Se₃ by over half.", "The gradients are those of the magnetic state, whose order, uneven filling of the orbitals or slight distortion can give a site a gradient or an asymmetry that the structure's symmetry forbids. Where it makes a site's atoms differ, the largest is given. An NQR line leaves out the hyperfine field of that order, which would split it.", "The remaining notes are on the crystal's structure and ground state.", "r²SCAN leaves the 4f electron of trivalent Ce at the Fermi level, which can make an insulator a metal. A partly filled 4f shell has several states in r²SCAN, and a calculation can end in one that is up to 0.1 eV per atom above the lowest.", "r²SCAN+rVV10 can give a metal moments that are too large, or that the real one lacks, and can choose the wrong order."], "caution": "Some of these results are doubtful; see the notes after them.", "structure": {"cell": {"a": 8.423, "c": 23.005}, "sites": [["K", "9d", 0.5, 0, 0.5], ["Ce", "9e", 0.5, 0, 0], ["Ti", "3a", 0, 0, 0], ["Se", "6c", 0, 0, 0.2609], ["Se", "18h", 0.1488, 0.8512, 0.065]], "relaxed_in": "r²SCAN+rVV10", "starting_structure": "a calculated one from the Alexandria database"}, "values": {"sites": {"K": {"Vzz_1e21_V_per_m2": -1.54, "asymmetry": 0.26, "isotope": "39K", "quadrupole_coupling_size_MHz": 2.24, "highest_NQR_line_MHz": 1.13}, "Ce": {"Vzz_1e21_V_per_m2": null}, "Ti": {"Vzz_1e21_V_per_m2": -0.36, "asymmetry": 0.0, "Vzz_axis": "along c", "isotope": "49Ti", "quadrupole_coupling_size_MHz": 2.17, "highest_NQR_line_MHz": 0.465}, "Se1": {"Vzz_1e21_V_per_m2": 2.68, "asymmetry": 0.0}, "Se2": {"Vzz_1e21_V_per_m2": 9.18, "asymmetry": 0.21}}}, "ground_state": {"method": "r²SCAN+rVV10", "program": "dft", "energy_above_hull_meV_per_atom": 65, "magnetic_order": "ferromagnetic", "kind_of_order_is_decided_in_this_method": false}, "notes_on_the_results": {"notes": ["In 10²¹ V/m², Vzz comes out as +5.75 (asymmetry 0.01) at Ce. That isn't given as a value, since the f shell may be partly filled, and this calculation can't be relied on for which of its orbitals are filled.", "At K, Se1 and Se2, a coarser mesh of k-points may change the gradient by up to a quarter, or by 0.04 × 10²¹ V/m² where it is small.", "The remaining notes are on the crystal's structure and ground state.", "The magnetic order is undecided, since the lowest states are too close to rank with confidence."]}, "run_times": {"this_property": ["r²SCAN+rVV10 single point with electric field gradients, 2 runs (15 atoms, spin-polarised): 95 s (6×6×6 k-mesh) and 4.8 min (432 k-points) on 16 vCPUs."]}}